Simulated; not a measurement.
{"formula": "RbY(SeO4)2", "space_group": "P-3", "property": "electric field gradients and quadrupole couplings", "method": {"name": "r²SCAN", "program": "dft", "known_error": "In our tests on 74 crystals, 83 quadrupole couplings of various elements lay typically 10% from the measured ones, and within 25% four times in five, though small ones can be far off."}, "notes": ["The gradients are for atoms at rest. Vzz is the tensor's principal value of largest size. A coupling is the size of eQVzz/h, for the isotope's tabulated quadrupole moment Q (Stone, IAEA, INDC(NDS)-0833, 2021). A site's number counts its element's sites in the structure's order.", "The remaining notes are on the crystal's structure and ground state.", "The gap in r²SCAN is typically 20 to 30% too narrow, by our tests."], "caution": "The crystal's structure or ground state is in some doubt; see the notes after the results.", "values": {"sites": {"Rb": {"Vzz_1e21_V_per_m2": 2.93, "asymmetry": 0.0, "Vzz_axis": "along c", "isotope": "87Rb", "quadrupole_coupling_size_MHz": 9.46, "highest_NQR_line_MHz": 4.73}, "Y": {"Vzz_1e21_V_per_m2": -3.59, "asymmetry": 0.0}, "Se": {"Vzz_1e21_V_per_m2": -6.73, "asymmetry": 0.0}, "O1": {"Vzz_1e21_V_per_m2": 18.2, "asymmetry": 0.0, "isotope": "17O", "quadrupole_coupling_size_MHz": 11.3, "highest_NQR_line_MHz": 3.38}, "O2": {"Vzz_1e21_V_per_m2": 16.6, "asymmetry": 0.01, "isotope": "17O", "quadrupole_coupling_size_MHz": 10.3, "highest_NQR_line_MHz": 3.08}}}, "structure": {"cell": {"a": 5.402, "c": 8.456}, "sites": [["Rb", "1a", 0, 0, 0], ["Y", "1b", 0, 0, 0.5], ["Se", "2d", "1/3", "2/3", 0.2669], ["O", "2d", "1/3", "2/3", 0.0761], ["O", "6g", 0.078, 0.3575, 0.3358]], "relaxed_in": "r²SCAN", "starting_structure": "a calculated one from the Alexandria database"}, "ground_state": {"method": "r²SCAN", "program": "dft", "energy_above_hull_meV_per_atom": 14, "magnetic_order": "none"}, "notes_on_the_results": {"notes": ["The remaining notes are on the crystal's structure and ground state.", "The crystal lies 14 meV per atom above another structure of this formula, one built by analogy with a form of RbLuS₂O₈, in space group P2/c."]}, "run_times": {"this_property": ["r²SCAN single point with electric field gradients (12 atoms, 192 k-points): 7 s on 4 vCPUs (AMD EPYC)."]}}